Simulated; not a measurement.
{"formula": "Cu2CdGeSe3S", "space_group": "Cm", "property": "surface energy and band edges", "of": {"face": "(1 1 0)", "terminations": ["half a plane of Cd, with Se at 0.63 Å beneath it as cut", "half a plane of Cd, with Se at 0.73 Å beneath it as cut"]}, "method": {"name": "r²SCAN on a slab, with HSE06 for the band edges that are marked so", "program": "dft", "known_error": "In our tests on ten faces, ionisation energies were on average 0.4 eV off in HSE06 and 0.8 in r²SCAN, and up to 1.1 and 1.7 too low (MgO), and seven faces' affinities 0.3 and 0.4 eV off on average, and up to 0.9 and 1.2; the surface energy is untested."}, "notes": ["The cut leaves half of one plane on each side, and a face that ends in a whole plane can have very different values.", "The cut breaks 5.7 Cu–Se (2.42 to 2.43 Å), 4.3 Cd–Se (2.65 to 2.66 Å) and 1.4 Cd–S (2.57 Å) bonds per nm², for the two new faces together.", "The slab's two sides differ, so its energy and stress are their means, and any pair of numbers is in the order of the terminations.", "The slab is bare and stoichiometric. A learned potential (PET-OMat) chose its cut and starting positions, from which r²SCAN relaxed it, with its middle held. A reconstruction may have been missed.", "The remaining notes are on the crystal's structure and ground state.", "r²SCAN puts Cu's and Ag's filled d levels too high, so such a compound's gap is typically 0.6 to 1.1 eV too narrow, and can close."], "caution": "Some of these results are doubtful; see the notes after them.", "values": {"mean_surface_energy_J_per_m2": 0.51, "ionisation_energy_eV": [4.82, 4.91], "electron_affinity_eV": [4.52, 4.61], "ionisation_energy_hse06_eV": [5.32, 5.43], "electron_affinity_hse06_eV": [4.3, 4.41], "mean_tensile_surface_stress_averaged_over_directions_N_per_m": -0.1, "outer_atoms_move_out_from_slab_middle_A": [{"Cd": -1.11}, {"Cd": -1.33}]}, "structure": {"cell": {"a": 8.054, "b": 8.074, "c": 6.76, "beta": 126.05}, "sites": [["Cu", "4b", 0, 0.2356, 0], ["Cd", "2a", 0.4869, 0, 0.4781], ["Ge", "2a", 0.9993, 0, 0.4831], ["Se", "2a", 0.6307, 0, 0.2102], ["Se", "4b", 0.1311, 0.2315, 0.757], ["S", "2a", 0.0929, 0, 0.2239]], "relaxed_in": "r²SCAN", "starting_structure": "a calculated one from the Open Quantum Materials Database", "slab": {"atoms": 64, "thickness_A": 20.3, "surface_cell": {"a": 6.76, "b": 10.57, "gamma": 101.0}}}, "ground_state": {"method": "r²SCAN", "program": "dft", "energy_above_hull_meV_per_atom": 9, "magnetic_order": "none"}, "notes_on_the_results": {"notes": ["Relaxing moves Cd atoms by up to 1.4 Å, so the values are of a face that has rearranged, and may no longer end as it was cut."]}, "run_times": {"this_property": ["The learned potential PET-OMat, first guess at the structure, which DFT may not use (8 atoms): 13 s on 4 vCPUs (AMD EPYC).", "The learned potential PET-OMat, screening and relaxations of candidate slabs, 3 runs (at most 128 atoms): from 57 s (1 face) to 4.6 min (13 faces) on 16 vCPUs (AMD EPYC), summing to 6.7 min.", "r²SCAN single point, 26 runs: from 17 s (16 atoms, 108 k-points) to 6.2 min (80 atoms, 35 k-points, cell with vacuum) on 16 vCPUs (AMD EPYC), summing to 48 min.", "r²SCAN single point, 5 runs: from 21 s (8 atoms, 175 k-points) to 46 s (8 atoms, 225 k-points) on 4 vCPUs (AMD EPYC), summing to 3.0 min.", "r²SCAN relaxation in a fixed cell, 12 runs (cell with vacuum): from 31 s (24 atoms, 16 k-points, 5 steps) to 6.8 min (80 atoms, 20 k-points, 7 steps) on 16 vCPUs (AMD EPYC), summing to 23 min.", "r²SCAN single point with band energies, 3 runs (cell with vacuum): from 72 s (32 atoms, 25 k-points, bands at 38 k-points) to 3.0 min (64 atoms, 15 k-points, bands at 17 k-points) on 16 vCPUs (AMD EPYC), summing to 5.6 min.", "r²SCAN single point with band energies, 2 runs (8 atoms, bands at 1 k-point): 16 s (80 k-points) and 17 s (5×5×5 k-mesh) on 4 vCPUs (AMD EPYC).", "HSE06 single point with band energies (8 atoms, 80 k-points, bands at 1 k-point): 23 s on 16 vCPUs (AMD EPYC).", "HSE06 single point, 5 runs (cell with vacuum): from 67 s (24 atoms, 9 k-points) to 6.4 min (48 atoms, 6 k-points) on 16 vCPUs (AMD EPYC), summing to 14 min.", "Together these used 26 vCPU-hours.", "These runs were for 6 cuts of its faces together."]}}